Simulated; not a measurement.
{"formula": "Ni3B", "space_group": "I-4", "property": "Bader charges", "method": {"name": "r²SCAN, with Bader's analysis of the density", "program": "our DFT code", "known_error": "In our tests on over 100 crystals, our DFT code's and VASP's mean charges of an element differed by 0.01 e in the median, and by about 0.3 e at most, in perchlorates, where our DFT code's match a calculation with all the electrons."}, "notes": ["Sites are numbered by element in the order of the structure's list, and are given only where an element's atoms differ by 0.05 e or more.", "A Bader charge is not an oxidation state: in a salt it's usually smaller, and in an alloy it also counts how the atoms share the space.", "Our own script averages the atoms' charges, and gives any maximum of the density on a bond between two like atoms of a non-metal or metalloid to those atoms.", "Electrons between the atoms, as in an electride, count as an atom's unless the density has a maximum there."], "structure": {"cell": {"a": 8.353, "c": 4.15}, "sites": [["Ni", "8g", 0.0177, 0.1397, 0.2398], ["Ni", "8g", 0.0889, 0.6032, 0.0055], ["Ni", "8g", 0.1859, 0.7127, 0.521], ["B", "8g", 0.0259, 0.2108, 0.7394]], "relaxed_in": "r²SCAN", "starting_structure": "a guess, made by putting other elements into another crystal's structure, and relaxing or resizing it with learned potentials"}, "values": {"mean_charges_e": {"Ni": 0.08, "B": -0.24}, "charges_of_unlike_sites_e": {"Ni1": 0.14, "Ni2": 0.05, "Ni3": 0.05}, "mean_basin_volumes_Å3": {"Ni": 9.6, "B": 7.3}}, "ground_state": {"method": "r²SCAN", "program": "our DFT code", "energy_above_hull_meV_per_atom": 41, "magnetic_order": "none"}, "notes_on_the_results": {"notes": ["The remaining notes are on the crystal's structure and ground state.", "The crystal lies 41 meV per atom above another structure of this formula, a measured one (COD 8102955) in space group Pnma."]}, "run_times": {"this_property": ["Our DFT code, r²SCAN single point with Bader charges (16 atoms, 648 k-points): 36 s on 16 vCPUs (AMD EPYC)."]}}